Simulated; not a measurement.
{"formula": "Fe0.5In0.5PO4", "space_group": "Cmcm", "property": "random alloy", "of": {"alloy": "Fe1-xInxPO4", "x": 0.5}, "method": {"name": "r²SCAN+U (U = 2.5 eV on Fe) on a special quasirandom cell of 96 atoms, at 0 K and without the entropy of mixing; the gap is HSE06's without spin–orbit coupling, from that cell's highest filled level to its lowest empty one", "program": "The DFT code, and icet 4.0 for the arrangement", "known_error": "In our tests on 44 magnetic insulators of 3d metals, HSE06 missed the measured gap, mostly an edge of absorption, by 0.7 eV on average, and was usually too wide."}, "notes": ["The gap is that of one small arrangement, whose outermost levels may lie on a few atoms, so it can differ in a larger cell.", "In our tests two codes' mixing energies differed by up to 1.3 meV per atom, which here would be 0.03 eV in the interaction parameter.", "r²SCAN+U can choose the wrong magnetic order for an end member, or give one to a crystal that really has none.", "The distances are means over each shared site's 6 nearest atoms."], "values": {"band_gap_eV": 3.38, "mixing_energy_meV_per_atom": 6.5, "interaction_parameter_eV_per_shared_site": 0.157, "formation_energy_eV_per_atom": -2.266, "net_spin_moment_μB_per_atom": 0.0, "mean_sizes_of_spin_moments_in_atomic_spheres_μB": {"Fe": 4.0}, "density_g_per_cm3": 4.34, "volume_Å3_per_atom": 11.51, "volume_above_vegards_law_percent": 0.2, "mean_nearest_neighbour_distances_Å": {"Fe–O": 2.05, "In–O": 2.16}}, "structure": {"cell": {"a": 5.288, "b": 7.925, "c": 6.589}, "sites": [[{"Fe": 0.5, "In": 0.5}, "4a", 0, 0, 0], ["P", "4c", 0, 0.3504, 0.25], ["O", "8f", 0, 0.2475, 0.0565], ["O", "8g", 0.2406, 0.4654, 0.25]], "relaxed_in": "r²SCAN+U", "starting_structure": "one between the relaxed FePO4 and InPO4, both begun in the structure of FePO4, which is a calculated one from the Materials Project"}, "ground_state": {"method": "r²SCAN+U", "program": "dft", "energy_above_hull_meV_per_atom": 7}, "notes_on_the_results": {"notes": ["The cell's spins were started in the antiferromagnetic order that was found for FePO4. No other start was tried, so a lower state may exist, and a real alloy's spins may be disordered. The mixing energy is taken from each end member's own lowest state, which for InPO4 has no moments.", "The structure is the supercell's average, in FePO4's symmetry, and the atoms lie up to 0.11 Å from its sites. A learned potential took the relaxation's first steps, and DFT finished it.", "The formation energy is relative to Fe's fitted energy, tetragonal In, black P (measured enthalpies usually start from red P or else from white P, which lies higher) and O₂'s fitted energy.", "The FePO₄ on the hull lies 17 meV per atom below a measured form, which is in space group P3_121 (COD 1518115)."]}, "run_times": {"this_property": ["r²SCAN+U single point, 14 runs: from 3 s (12 atoms, 72 k-points, light settings) to 24 s (24 atoms, 42 k-points, spin-polarised, light settings) on 4 vCPUs, summing to 2.6 min.", "r²SCAN+U single point, 4 runs (spin-polarised): from 10 s (24 atoms, 64 k-points, light settings) to 13 s (12 atoms, 320 k-points) on 16 vCPUs (AMD EPYC), summing to 48 s.", "r²SCAN+U relaxation, 2 runs (12 atoms, 72 k-points, spin-polarised, 6 steps): 5 to 7 s each on 16 vCPUs (AMD EPYC).", "r²SCAN+U single point with band energies, 2 runs (12 atoms, 320 k-points, spin-polarised): 11 s (bands at 5 k-points) and 13 s (bands at 112 k-points) on 16 vCPUs (AMD EPYC).", "The learned potential PET-MAD, first guess at the structure, which DFT may not use (12 atoms): 14 s on 4 vCPUs (AMD EPYC).", "r²SCAN single point, 2 runs (12 atoms): 9 s (60 k-points, spin-polarised) and 11 s (288 k-points) on 4 vCPUs (AMD EPYC).", "r²SCAN relaxation (12 atoms, 60 k-points, 5 steps): 7 s on 4 vCPUs (AMD EPYC).", "r²SCAN single point with band energies (12 atoms, 288 k-points, bands at 91 k-points): 7 s on 16 vCPUs (AMD EPYC).", "r²SCAN single point with band energies (12 atoms, 288 k-points, bands at 8 k-points): 11 s on 4 vCPUs (AMD EPYC).", "The learned potential PET-OMat, relaxations of the shaken end members, with the choice of their supercell (96 atoms): 50 s on 4 vCPUs (AMD EPYC).", "icet and the learned potential PET-OMat, search for a special quasirandom structure, and its relaxation to start DFT from (96 atoms): 50 s on 4 vCPUs (AMD EPYC).", "r²SCAN+U relaxation (96 atoms, 12 k-points, spin-polarised, 5 steps): 2.1 min on 16 vCPUs (AMD EPYC).", "r²SCAN+U single point (96 atoms, 48 k-points, spin-polarised): 5.2 min on 16 vCPUs (AMD EPYC).", "r²SCAN+U single point with band energies, 2 runs (96 atoms, 48 k-points, spin-polarised): 3.9 min (bands at 7 k-points) and 9.7 min (bands at 73 k-points) on 16 vCPUs (AMD EPYC).", "HSE06 single point (96 atoms, 8 k-points, spin-polarised): 3.1 min on 32 vCPUs (AMD EPYC).", "Together these used 8.0 vCPU-hours.", "Its runs, timed or not, include those on its pure end members."]}}